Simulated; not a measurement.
{"formula": "Hg3Ga2I2", "space_group": "P2/m", "property": "optical response and colour of a metal", "method": {"name": "r²SCAN+rVV10", "program": "dft", "known_error": "In our tests on 21 metals, its reflectance near 633 nm missed the measured one by 4 percentage points in the median, but by 19 to 28 in copper, TiN and AuAl₂, and in an earlier test by 38 in VN."}, "notes": ["The spectrum is that of independent particles, without local fields or spin–orbit coupling. The free electrons' damping isn't calculated, but taken as 0.1 eV. The transitions between bands are smeared by 0.1 eV, and their lifetimes, which would smooth peaks and dips, are left out.", "A reflectance is a flat surface's at normal incidence, and the colour is that of its mirror reflection in daylight. They and ε are means over polarisations. The film is free-standing and has that mean ε, and the sunlight is AM1.5G. The sphere is far smaller than the wavelength, and a value for a range is a mean over photon energy. The dip is the lowest clear local minimum from 390 to 750 nm, and its place is only rough.", "The lowest plasmon is taken as the first energy at which ε₁ rises through zero with an ε₂ under 2, or under 5 if that zero is sharp. The strongest peak of energy loss can lie far higher. Over 8 eV ε₁ often grazes zero, so the plasmon can be many eV wide, and another zero could have counted. Its energy hasn't been tested against measurement."], "caution": "The crystal's structure or ground state is in some doubt; see the notes after the results.", "values": {"unscreened_plasma_energy_of_free_electrons_eV": 3.13, "least_unscreened_plasma_energy_over_polarisations_eV": 1.47, "polarisation_of_plasmon_and_onset": "in the direction in which the crystal conducts best", "lowest_plasmon_eV": 13.15, "interband_onset_eV": null, "reflectance_percent": {"450 nm": 32, "550 nm": 34, "633 nm": 42, "650 nm": 43}, "permittivity_at_633_nm": {"ε1": 5.8, "ε2": 3.3}, "dip_in_reflectance": {"wavelength_nm": 500, "reflectance_percent": 30}, "interband_ε2": {"0.5 eV": 24, "0.75 eV": 8.3, "1 eV": 6.5, "1.25 eV": 4.3, "1.5 eV": 3.2, "2 eV": 3.2, "3 eV": 9.8, "5 eV": 7.2}, "colour_CIELAB": {"L*": 66, "a*": 7, "b*": 4, "C*": 8}, "sunlight_absorbed_by_an_opaque_piece_percent": 59, "daylight_through_a_10_nm_film_percent": 59, "width_of_hyperbolic_range_eV": 1.43, "absorption_of_a_small_sphere_in_water_um2_per_um3": {"400 to 700 nm": 17, "700 to 1350 nm": 3.9}, "mean_interband_ε2_from_800_to_2500_nm": 7.4}, "structure": {"cell": {"a": 5.196, "b": 3.988, "c": 10.892, "beta": 101}, "sites": [["Hg", "1a", 0, 0, 0], ["Hg", "2m", 0.245, 0, 0.4363], ["Ga", "2m", -0.1025, 0, 0.2256], ["I", "2n", 0.4935, 0.5, 0.7909]], "relaxed_in": "r²SCAN+rVV10", "starting_structure": "a calculated one from the Alexandria database"}, "ground_state": {"method": "r²SCAN+rVV10", "program": "dft", "energy_above_hull_meV_per_atom": 115, "magnetic_order": "none"}, "notes_on_the_results": {"notes": ["The free electrons' plasma energy is 3.13 eV (4.8 at 25° from c, 2.0 at 14° from a and 1.5 along b). The plasmon is given for light polarised in the direction in which the crystal conducts best. That polarisation's ε₁ first rises through zero at 2.41 eV, but with an ε₂ of 2.9 that is too damped to count as a plasmon. With such a loss a zero counts only if its width is under a fifth of its energy, and this one's width is 0.69 eV. The lowest zero that is sharp, or has little loss, is the plasmon at 13.15 eV.", "Up to 8 eV, the mean ε₂ of the transitions between bands has a local peak of 9.9 at 2.9 eV. For light polarised in the direction in which the crystal conducts best, the ε₂ of the transitions between bands is already over 1 at 0.3 eV, the lowest energy that is looked at, so no onset is given. A clear window, in which it stays under 1 just above the plasmon, is looked for only where the plasmon lies under 5 eV.", "At 633 nm, by axis, ε is −4.6 + 2.9i at 25° from c, 7.8 + 1.5i along b and 14 + 5.4i at 14° from a. Depending on the polarisation, the reflectance runs from 23 to 66%, a contrast of 44 points by the unrounded values.", "Between 0.5 and 5 eV, a small sphere of it in water absorbs with its most prominent peak at 2.05 eV, where its cross-section for each volume is 28 μm² per μm³ and ε is −3.4 + 2.8i for the polarisation that absorbs most. By 5 eV that cross-section has risen further, to 64. The sphere's plasmon needs ε₁ near −3.5 and a small ε₂.", "From 0.66 eV to 2.09 eV the crystal is hyperbolic: ε₁ is negative for one polarisation and positive for another, and in both larger in size than ε₂. The loss matters least at 1.44 eV, where ε is −15 + 5.9i at 24° from c and 6.7 + 1.5i along b. Its lower end is set by the positive ε₁, and just beyond it ε is 2.4 + 2.5i along b. Its upper end is set by the negative ε₁, and just beyond it ε is −2.8 + 2.8i at 26° from c.", "The remaining notes are on the crystal's structure and ground state.", "The crystal's relaxation moved far from the starting structure."]}, "run_times": {"this_property": ["r²SCAN+rVV10 single point with independent-particle optics (7 atoms, 294 k-points, 147-point k-mesh for the optics, 121 bands, k·p interpolation between the k-points): 48 s on 16 vCPUs (Intel Xeon)."]}}